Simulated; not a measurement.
{"reaction": "[Mg(nPr)2]2 → 2 Mg(nPr)2", "what": "Splitting the dimer of dipropylmagnesium, in the gas", "ligands": {"nPr": "propyl"}, "about": "Each species is calculated as one uncharged molecule in vacuum, in its lowest form found, whatever its form in a real solid, liquid or vapour. Molecules are chosen to fill series, and some have never been made.", "series": ["Splitting the dimer of MgZ2, in the gas"], "method": {"program": "The DFT code, in Gaussian basis sets, with all electrons and scalar relativity (X2C).", "structures": "Shapes, conformers and spins were searched with the learned potential OrbMol-v2. The lowest few of each spin were then relaxed in PBE0-D3(BJ), which also gave the harmonic vibrations. That used x2c-TZVPPall on C and H, and the energies' basis on other atoms.", "energies": "Single points on those structures, each with a search for lower electronic states, in x2c-TZVPPall (quadruple zeta from K on) with added diffuse functions, and with no counterpoise correction. Open shells are unrestricted, and so is a singlet where that lowers it. Each species has the spin that is lowest in ωB97M-V, which is the main method. ωB97M(2) is a double hybrid.", "CCSD(T)": "On restricted Hartree–Fock orbitals, in x2c-TZVPPall, plus MP2's change on going to x2c-QZVPPall with added diffuse functions. Hf to Hg instead have cc-pwCVTZ-PP and cc-pwCVQZ-PP, with core potentials. The valence is correlated, with any shells just under it, and the rest is frozen. It isn't extrapolated to a complete basis.", "thermal_terms": "An ideal gas at 1 bar, of rigid rotors with PBE0-D3(BJ)'s unscaled harmonic vibrations. The entropy of modes under about 100 cm⁻¹ is damped by Grimme's formula. Only one conformer counts, so entropies and free energies of floppy molecules are rough. All the methods share these terms, and the spin–orbit shift.", "charges_and_bond_orders": "Intrinsic charges and spin populations come from the DFT code's own form of intrinsic atomic orbitals, and bond orders are Wiberg–Mayer indices in similar orbitals.", "spin_orbit_coupling": "Only degenerate radicals' first-order lowering is counted, from their PBE0 orbitals, or for a free atom from the DFT code's built-in PBE atom."}, "check_against_measurements": "This reaction counts as unchecked, as the check had too few cases like it. On 20 measured enthalpies of splitting dimers (halides of Li, Na, K, Al, Ga, In, Sn and Fe, and Al2Me6), ωB97M-V is off by a mean of 5 kJ/mol (3.1%), and passes the marks that were set beforehand.", "check_of_the_search": "Of 139 random reactions that were searched again, with 2.5 times the effort and other random starts, 0 of 263 species and 2 of 32 saddles came out over 4 kJ/mol lower. The largest fall in a barrier was 41 kJ/mol (13%). The reaction enthalpies moved by a mean of 0.1 kJ/mol (0.04%). That leaves out 1 whose repeat hadn't ended.", "products_less_reactants": {"enthalpy_at_298_K_kJ_per_mol": {"ωB97M-V": 115.2, "PBE0-D3(BJ)": 124.3, "r²SCAN-D4": 128.3, "ωB97M(2)": 110.5, "CCSD(T)": 121.8}, "agreement": "The 5 values agree on its sign. They span 18 kJ/mol, or 15% of ωB97M-V's.", "its_parts_kJ_per_mol": {"ωB97M-V electronic energy": 120.0, "spin–orbit shift": 0.0, "PBE0-D3(BJ) zero-point energy": -4.6, "heating to 298 K": -0.2}, "PBE0-D3(BJ)_entropy_at_298_K_J_per_mol_K": 201, "ωB97M-V_Gibbs_energy_at_1_bar_kJ_per_mol": {"298 K": 55, "500 K": 12, "700 K": -30}, "D3(BJ)_dispersion's_part_of_PBE0's_value_kJ_per_mol": 33.5}, "ceilings_on_the_rate": {"method": "A rough ceiling, as no path was searched: the equilibrium constant, times the rate at which the two products would rejoin if every collision of hard spheres 5 Å across did so, and at most kT/h. A barrier to rejoining, a change of spin or the need to line up makes the real rate lower, perhaps by powers of ten. It's the forward rate alone, in the high-pressure limit, so a small molecule at a reactor's pressure can be far slower, and a surface far faster. The rates aren't checked against measurements, and an error of 10 kJ/mol changes one 8-fold at 300 °C. The methods share their entropies, whose error can be tenfold too, and isn't in the spread.", "200 °C": {"log10_of_the_rate_per_s": {"ωB97M-V": 7.4, "PBE0-D3(BJ)": 6.4, "r²SCAN-D4": 6.0, "ωB97M(2)": 7.9, "CCSD(T)": 6.7}, "spread_across_methods_in_powers_of_ten": 2.0, "in_ωB97M-V": {"set_by": "the products' parting", "ΔH_kJ_per_mol": 113, "log10_of_the_prefactor_of_exp(−ΔH/RT)_per_s": 19.8}}, "300 °C": {"log10_of_the_rate_per_s": {"ωB97M-V": 9.6, "PBE0-D3(BJ)": 8.8, "r²SCAN-D4": 8.4, "ωB97M(2)": 10.1, "CCSD(T)": 9.0}, "spread_across_methods_in_powers_of_ten": 1.6, "in_ωB97M-V": {"set_by": "the products' parting", "ΔH_kJ_per_mol": 111, "log10_of_the_prefactor_of_exp(−ΔH/RT)_per_s": 19.8}}, "400 °C": {"log10_of_the_rate_per_s": {"ωB97M-V": 11.2, "PBE0-D3(BJ)": 10.5, "r²SCAN-D4": 10.2, "ωB97M(2)": 11.6, "CCSD(T)": 10.7}, "spread_across_methods_in_powers_of_ten": 1.4, "in_ωB97M-V": {"set_by": "the products' parting", "ΔH_kJ_per_mol": 109, "log10_of_the_prefactor_of_exp(−ΔH/RT)_per_s": 19.7}}}, "species": [{"species": "[Mg(nPr)2]2", "name": "dipropylmagnesium dimer", "formula": "C12H28Mg2", "spin": "singlet", "starts_relaxed": {"by the learned potential": 104, "by DFT, until clearly higher": 2}, "in_PBE0-D3(BJ)": {"bonds_to_the_centre": [{"ligand": "nPr", "count": 2, "binds": "bridging", "distances_Å": {"Mg–C": [2.24, 2.27]}, "sum_of_those_bonds'_orders": 0.38, "ligand's_intrinsic_charge_e": -0.75}, {"ligand": "nPr", "count": 2, "distances_Å": {"Mg–C": 2.101}, "bond_order": 0.48, "relaxed_force_constant_N_per_m": 152, "ligand's_intrinsic_charge_e": -0.68}], "angles_degrees": {"C–Mg–C": [107, 125, 127]}, "distance_between_the_centres_Å": 2.684, "bond_order_between_the_centres": 0.03, "centre's_charge_e": {"intrinsic": 1.43, "Bader": 1.62}, "dipole_moment_D": 0.05, "highest_filled_level_eV": -5.93, "orbital_gap_eV": 5.47, "zero_point_energy_kJ_per_mol": 970.2, "entropy_at_298_K_J_per_mol_K": 649, "strongest_harmonic_infrared_bands_[cm⁻¹,km/mol]": [[590, 188], [2995, 196], [3023, 205], [3073, 260], [3112, 133]], "atoms_Å": "Mg 0.000 0.000 0.000; C -1.533 3.255 -0.617; C -0.309 2.665 -1.301; C 0.701 2.108 -0.287; H -1.253 4.046 0.087; H -2.241 3.690 -1.325; H -2.090 2.487 -0.061; H 0.141 3.429 -1.946; H -0.638 1.870 -1.982; H 1.181 2.958 0.226; H 1.552 1.662 -0.822; C -2.607 -0.849 -1.733; C -1.608 -1.983 -1.559; C -0.164 -1.485 -1.477; H -2.371 -0.256 -2.621; H -3.634 -1.207 -1.833; H -2.592 -0.165 -0.873; H -1.749 -2.694 -2.384; H -1.866 -2.540 -0.650; H 0.516 -2.327 -1.303; H 0.130 -1.072 -2.451; Mg -0.238 1.998 1.776; C 1.261 -1.278 2.406; C 0.037 -0.678 3.080; C -0.956 -0.105 2.058; H 0.980 -2.062 1.696; H 1.957 -1.722 3.120; H 1.832 -0.513 1.860; H -0.429 -1.440 3.716; H 0.367 0.110 3.768; H -1.441 -0.947 1.537; H -1.807 0.349 2.587; C 2.383 2.765 3.505; C 1.415 3.928 3.348; C -0.042 3.471 3.262; H 2.133 2.166 4.385; H 3.420 3.093 3.608; H 2.349 2.094 2.635; H 1.578 4.624 4.182; H 1.686 4.489 2.446; H -0.698 4.333 3.095; H -0.347 3.057 4.232"}}, {"species": "Mg(nPr)2", "name": "dipropylmagnesium", "formula": "C6H14Mg", "spin": "singlet", "starts_relaxed": {"by the learned potential": 32, "by DFT, until clearly higher": 3}, "in_PBE0-D3(BJ)": {"bonds_to_the_centre": [{"ligand": "nPr", "count": 2, "distances_Å": {"Mg–C": 2.107}, "bond_order": 0.48, "relaxed_force_constant_N_per_m": 148, "ligand's_intrinsic_charge_e": -0.67}], "angles_degrees": {"C–Mg–C": [176]}, "centre's_charge_e": {"intrinsic": 1.34, "Bader": 1.53}, "dipole_moment_D": 0.34, "highest_filled_level_eV": -5.85, "orbital_gap_eV": 5.33, "zero_point_energy_kJ_per_mol": 482.8, "entropy_at_298_K_J_per_mol_K": 425, "strongest_harmonic_infrared_bands_[cm⁻¹,km/mol]": [[577, 87], [3003, 216], [3060, 61], [3078, 150], [3111, 68]], "atoms_Å": "Mg 0.000 0.000 0.000; C 0.930 -2.716 1.624; C -0.533 -2.356 1.827; C -1.147 -1.657 0.614; H 1.058 -3.345 0.739; H 1.549 -1.820 1.478; H 1.349 -3.253 2.478; H -1.081 -3.274 2.077; H -0.619 -1.716 2.713; H -2.182 -1.367 0.826; H -1.211 -2.369 -0.220; C 2.078 1.724 1.896; C 2.455 1.724 0.423; C 1.240 1.627 -0.501; H 2.947 1.837 2.548; H 1.584 0.786 2.186; H 1.384 2.537 2.122; H 3.039 2.631 0.219; H 3.139 0.890 0.234; H 1.562 1.575 -1.547; H 0.652 2.551 -0.424"}}], "notes_on_the_results": {"remarks": ["The dimer is bridged by 2 nPr."]}, "run_times": ["search over shapes, conformers and spins, with the learned potential OrbMol-v2, 2 runs (21 to 42 atoms): 84 to 1,323 s each on 4 vCPUs (AMD EPYC).", "PBE0-D3(BJ) relaxations and vibrations, in the DFT code (42 atoms): 546 s on 16 vCPUs (AMD EPYC).", "single points in four functionals, with PBE0's charges and bond orders, in the DFT code (42 atoms): 290 s on 16 vCPUs (AMD EPYC).", "PBE0-D3(BJ) relaxations and vibrations, in the DFT code (21 atoms): 230 s on 8 vCPUs (AMD EPYC).", "single points in four functionals, with PBE0's charges and bond orders, in the DFT code (21 atoms): 98 s on 8 vCPUs (AMD EPYC).", "CCSD(T) in a triple-zeta basis, and MP2 in a quadruple-zeta one, in the DFT code (42 atoms): 102 s on one H200.", "CCSD(T) in a triple-zeta basis, and MP2 in a quadruple-zeta one, in the DFT code (21 atoms): 412 s on 16 vCPUs (AMD EPYC)."]}